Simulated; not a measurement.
{"formula": "MgFeF6", "space_group": "P-1", "property": "phonon spectrum", "method": {"name": "harmonic phonons by finite displacements in r²SCAN+U", "program": "The DFT code for the forces and phonopy 4.13 for the interpolation, with our own scripts for the force constants and sums", "known_error": "In our tests of r²SCAN on magnetic insulators, mostly with a U, the highest optical frequency at Γ, without any longitudinal shift, was typically 1% from the measured one and at worst 35% (17 crystals), and the entropy, which lacks the spins' part, up to 22% too low (4)."}, "notes": ["The force constants are from frozen waves at 8 distinct wavevectors, on a superlattice that is at least 9 Å across.", "The LO–TO splitting is from Born charges and ε∞ found by perturbation theory with PBEsol+U, on the crystal as relaxed in PBEsol+U, with a U of 3.5 eV on Fe, so the longitudinal modes and the highest frequency are less sure than the rest.", "The optical frequencies at Γ are without the shift of the longitudinal modes.", "On a superlattice under 10 Å across the displacements may be off by 5% or more, since it has few of the long waves on which they rest.", "The sums over the modes are given whether or not the crystal survives to each temperature, and leave out anharmonicity, thermal expansion and the spins' part.", "An instability between the calculated wavevectors could be missed, as could a weak one to a uniform strain.", "The Debye temperature is that of a Debye spectrum with the same mean frequency, and can lie far from the usual one, which rests on the sound waves.", "The dispersion's lines are in the reciprocal axes of the conventional cell, and run from Γ up to the wave that doubles the primitive cell. A point with * is interpolated, which is least sure for the lowest branches, and can make a real mode imaginary. At ζ = 0 the longitudinal modes have their shift for that direction. On a superlattice under 10 Å across, a low mode with * can be off by half or more, as one was in our test of HfVGe.", "Wavevectors q are in the reciprocal axes of the conventional cell.", "The remaining notes are on the crystal's structure and ground state.", "In our tests on five chlorides and bromides, the gap in r²SCAN with a U was up to 1.5 eV too narrow. We have tested no fluoride, whose gap may be several eV too narrow.", "r²SCAN+U can choose the wrong magnetic order, or give one to a crystal that really has none.", "With a U, an order of the d orbitals can distort a crystal far more than it really does."], "caution": "Some of these results are doubtful; see the notes after them.", "structure": {"cell": {"a": 4.94, "b": 4.984, "c": 5.225, "alpha": 63.48, "beta": 62.36, "gamma": 61.61}, "sites": [["Mg", "1a", 0, 0, 0], ["Fe", "1h", 0.5, 0.5, 0.5], ["F", "2i", 0.1473, 0.3828, 0.7374], ["F", "2i", 0.2539, 0.862, 0.2518], ["F", "2i", 0.3889, 0.7343, 0.7356]], "relaxed_in": "r²SCAN+U (U = 2.5 eV on Fe)", "starting_structure": "a calculated one from the Materials Project"}, "values": {"has_imaginary_modes": false, "highest_frequency_cm-1": 696, "optical_frequencies_at_gamma_cm-1": [117, 127, 172, 187, 188, 196, 203, 251, 264, 275, 291, 304, 322, 353, 361, 422, 445, 537, 596, 616, 620], "highest_longitudinal_frequency_at_gamma_cm-1": 696, "frequencies_at_zone_boundary_cm-1": {"q = (0, 1/2, 0)": [73, 101, 114, 119, 129, 157, 196, 215, 224, 242, 248, 249, 300, 308, 331, 338, 351, 352, 381, 509, 509, 606, 625, 673], "q = (0, 1/2, 1/2)": [76, 83, 119, 125, 141, 172, 179, 192, 205, 236, 247, 254, 283, 287, 301, 359, 364, 371, 446, 493, 536, 582, 630, 650], "q = (1/2, 1/2, 0)": [76, 83, 124, 127, 132, 176, 180, 193, 205, 236, 254, 266, 270, 278, 312, 359, 372, 374, 448, 492, 536, 582, 629, 650], "q = (1/2, 0, 0)": [77, 99, 114, 118, 127, 152, 203, 214, 219, 240, 249, 261, 301, 312, 320, 320, 347, 353, 386, 502, 511, 609, 618, 680], "q = (1/2, 0, 1/2)": [77, 80, 118, 126, 126, 175, 180, 192, 213, 214, 247, 248, 258, 267, 282, 328, 354, 367, 476, 528, 534, 577, 627, 634], "q = (0, 0, 1/2)": [77, 113, 115, 118, 144, 153, 196, 205, 222, 234, 246, 260, 300, 312, 317, 334, 341, 354, 366, 501, 512, 606, 618, 691], "q = (1/2, 1/2, 1/2)": [83, 112, 120, 122, 124, 152, 179, 183, 230, 233, 255, 265, 295, 319, 324, 325, 328, 342, 378, 502, 516, 609, 610, 685]}, "dispersion_cm-1": {"(ζ, 0, 0)": {"ζ = 0": [0, 0, 0, 117, 127, 179, 187, 190, 196, 209, 252, 273, 291, 297, 304, 322, 355, 384, 425, 445, 561, 596, 617, 690], "ζ = 1/8*": [37, 41, 44, 118, 126, 176, 177, 193, 204, 216, 254, 274, 291, 294, 310, 323, 353, 381, 410, 457, 554, 601, 616, 689], "ζ = 1/4*": [65, 74, 81, 117, 124, 161, 181, 200, 214, 225, 256, 276, 287, 297, 318, 328, 348, 374, 391, 474, 539, 609, 614, 686], "ζ = 3/8*": [77, 94, 105, 116, 126, 154, 195, 206, 223, 233, 252, 269, 295, 303, 321, 331, 343, 363, 383, 490, 523, 611, 616, 682], "ζ = 1/2": [77, 99, 114, 118, 127, 152, 203, 214, 219, 240, 249, 261, 301, 312, 320, 320, 347, 353, 386, 502, 511, 609, 618, 680]}, "(0, ζ, 0)": {"ζ = 0": [0, 0, 0, 117, 127, 174, 187, 189, 196, 210, 261, 265, 291, 297, 304, 322, 355, 393, 437, 445, 565, 596, 620, 681], "ζ = 1/8*": [37, 41, 46, 117, 128, 169, 180, 190, 201, 225, 259, 264, 289, 299, 309, 322, 354, 390, 421, 459, 557, 602, 618, 680], "ζ = 1/4*": [68, 77, 82, 113, 125, 163, 178, 196, 213, 240, 250, 265, 291, 302, 315, 328, 348, 382, 401, 475, 542, 611, 616, 678], "ζ = 3/8*": [79, 97, 105, 112, 126, 160, 188, 207, 222, 243, 248, 255, 300, 304, 324, 336, 343, 368, 386, 492, 526, 608, 622, 675], "ζ = 1/2": [73, 101, 114, 119, 129, 157, 196, 215, 224, 242, 248, 249, 300, 308, 331, 338, 351, 352, 381, 509, 509, 606, 625, 673]}, "(0, 0, ζ)": {"ζ = 0": [0, 0, 0, 117, 127, 176, 187, 188, 196, 215, 255, 270, 291, 300, 304, 322, 360, 378, 423, 445, 563, 596, 616, 690], "ζ = 1/8*": [33, 37, 49, 120, 128, 162, 182, 191, 208, 222, 258, 272, 287, 302, 307, 321, 357, 376, 411, 456, 555, 602, 615, 690], "ζ = 1/4*": [61, 71, 91, 121, 130, 151, 180, 197, 216, 233, 255, 277, 284, 306, 314, 321, 348, 369, 391, 473, 540, 611, 612, 690], "ζ = 3/8*": [76, 98, 113, 120, 136, 152, 186, 206, 218, 240, 245, 268, 294, 311, 319, 330, 339, 361, 373, 489, 524, 607, 617, 691], "ζ = 1/2": [77, 113, 115, 118, 144, 153, 196, 205, 222, 234, 246, 260, 300, 312, 317, 334, 341, 354, 366, 501, 512, 606, 618, 691]}}, "density_of_states": {"bin_width_cm-1": 40, "percent_of_modes": [0, 3, 10, 11, 8, 9, 11, 11, 8, 6, 2, 2, 4, 4, 2, 7, 3, 1]}, "mean_frequency_cm-1": 304, "mean_frequency_by_element_cm-1": {"Mg": 314, "Fe": 345, "F": 296}, "debye_temperature_of_the_mean_frequency_K": 584, "widest_gap_cm-1": 0, "zero_point_energy_meV_per_atom": 56.6, "vibrational_free_energy_meV_per_atom": {"50 K": 56, "100 K": 55, "200 K": 44, "298 K": 25, "600 K": -71, "1000 K": -255}, "vibrational_entropy_J_per_K_mol_atoms": {"50 K": 1.4, "100 K": 5.6, "200 K": 14.7, "298 K": 22.2, "600 K": 37.8, "1000 K": 50.1}, "isochoric_heat_capacity_J_per_K_mol_atoms": {"50 K": 3.3, "100 K": 9.3, "200 K": 16.9, "298 K": 20.4, "600 K": 23.6, "1000 K": 24.4}, "isochoric_specific_heat_at_298_K_J_per_g_K": 0.84, "mean_on_site_force_constant_N_per_m": {"Mg": 166, "Fe": 537, "F": 129}, "rms_displacement_along_one_axis_at_298_K_Å": {"Mg": 0.098, "Fe": 0.085, "F": 0.12}, "rms_displacement_along_one_axis_at_0_K_Å": {"Mg": 0.054, "Fe": 0.04, "F": 0.066}, "rms_displacement_by_axis_at_298_K_Å": {"Mg": {"a": 0.1, "b": 0.104, "c": 0.091}, "Fe": {"a": 0.086, "b": 0.089, "c": 0.082}, "F": {"a": 0.118, "b": 0.123, "c": 0.12}}}, "ground_state": {"method": "r²SCAN+U", "program": "dft", "energy_above_hull_meV_per_atom": 23, "magnetic_order": "antiferromagnetic"}, "notes_on_the_results": {"notes": ["The zone's boundary is listed only where a wave doubles the cell. The softest mode there has 90% of its kinetic energy on F and 10% on Mg. F moves furthest.", "The spectrum has no gap wider than 6 cm⁻¹.", "The forces are those of its calculated antiferromagnetic order at 0 K.", "Its d or f orbitals are ordered, and how its modes split depends on which of their states the search found.", "The remaining notes are on the crystal's structure and ground state.", "The crystal's relaxation began in space group R-3 with 8 atoms in the primitive cell, and didn't keep that symmetry."]}, "run_times": {"this_property": ["r²SCAN+U single point, 124 runs (spin-polarised): from 17 s (16 atoms, 320 k-points) to 71 s (32 atoms, 160 k-points) on 16 vCPUs, summing to 91 min.", "PBEsol+U single point, 4 runs (16 atoms, spin-polarised): from 6 s (24 k-points, light settings) to 18 s (60 k-points) on 4 vCPUs (AMD EPYC), summing to 42 s.", "PBEsol+U single point, 2 runs (16 atoms, spin-polarised): 13 s (192 k-points) and 15 s (200 k-points) on 16 vCPUs (AMD EPYC).", "PBEsol+U search for the lowest filling of the orbitals, 2 runs (16 atoms, 18 k-points, spin-polarised, light settings): 5 to 10 s each on 4 vCPUs (AMD EPYC).", "PBEsol+U relaxation (16 atoms, 96 k-points, spin-polarised, 8 steps): 25 s on 16 vCPUs (AMD EPYC).", "PBEsol+U single point with band energies, 2 runs (16 atoms, 200 k-points, spin-polarised): 16 s (bands at 22 k-points) and 20 s (bands at 306 k-points) on 16 vCPUs (AMD EPYC).", "PBEsol+U DFPT permittivity and Born charges with their ground state (16 atoms, 200 k-points, further k-points of its own for the field's response, spin-polarised): 46 s on 16 vCPUs (AMD EPYC).", "phonopy, phonon spectrum and thermal properties from given force constants (8 atoms): 5 s on 4 vCPUs (AMD EPYC).", "phonopy, phonon density of states from given force constants (8 atoms): 3 s on 4 vCPUs (AMD EPYC).", "phonopy, phonon dispersion from given force constants (8 atoms): 2 s on 4 vCPUs (AMD EPYC).", "Together these used 25 vCPU-hours."]}}